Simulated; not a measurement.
{"formula": "Cs2GeCl5F", "space_group": "I4mm", "property": "orbital make-up of the electronic states", "method": {"name": "r²SCAN+rVV10, with Löwdin's projections of the states", "program": "our DFT code", "known_error": "In our tests on 61 crystals, our DFT code and VASP agreed within 0.05 eV on a centre and 1 point on a share nine times in ten, but another choice of orbitals often changes a share by 10 to 60% of itself, and typically moves a centre by 0.1 eV, or by 0.3 for an early metal's d and 0.7 for a metal's p."}, "notes": ["Our DFT code projects the states on free atoms' orbitals, made orthogonal by Löwdin's method, and our own script averages over energy, so counts and shares are approximate.", "A shell's centre is the mean energy of the middle 80% of its filled states, over all its element's atoms, and its marks are the means around their 10% and 90% points. Its count includes its share of the bonds, so a formally empty shell has one too.", "What a shell has below the lowest energy that is counted, as in the 2s bands of N, O and F, is left out, so its count can be short.", "Energies are from the valence-band top, and states are counted down to −12 eV, or −17 for Cs 5p and Ge 4s. A shell may have gaps between its marks, so its centre is a mean and needn't be a level. Weight in a distant band can pull a mark far out, and the centre too.", "The shares of the highest filled and the lowest empty state are means over any states that are degenerate with them. Those within 0.3 eV can differ, since a flatter band nearby can outweigh that state.", "The rest of the states lies in shells that aren't named, such as most elements' outer s, or in no orbital, as between the atoms. Most metals' empty p shells aren't projected on, so their neighbours' counts and shares take in part of that weight.", "The empty d shell of Cs isn't projected on, so the other atoms' shares take in part of that weight.", "These states are calculated without spin–orbit coupling, which would split Cs 5p.", "The remaining notes are on the crystal's structure and ground state.", "The gap of a halide in r²SCAN+rVV10 is typically 25 to 35% too narrow, by our tests."], "structure": {"cell": {"a": 7.065, "c": 10.162}, "sites": [["Cs", "4b", 0, 0.5, 0], ["Ge", "2a", 0, 0, 0.249], ["Cl", "2a", 0, 0, 0.4774], ["Cl", "8c", 0.2314, 0.2314, 0.2481], ["F", "2a", 0, 0, 0.0723]], "relaxed_in": "r²SCAN+rVV10", "starting_structure": "a calculated one from the Alexandria database"}, "values": {"filled_shells": {"Cs 5p": {"electrons_per_atom": 6.0, "centre_eV": -5.79, "lower_mark_eV": -5.9, "upper_mark_eV": -5.2}, "Ge 4s": {"electrons_per_atom": 1.0, "centre_eV": -8.73, "lower_mark_eV": -14.9, "upper_mark_eV": -6.9}, "Ge 4p": {"electrons_per_atom": 1.1, "centre_eV": -3.87, "lower_mark_eV": -4.3, "upper_mark_eV": -2.5}, "Cl 3p": {"electrons_per_atom": 5.5, "centre_eV": -1.34, "lower_mark_eV": -3.7, "upper_mark_eV": -0.4}, "F 2p": {"electrons_per_atom": 5.6, "centre_eV": -3.17, "lower_mark_eV": -5.2, "upper_mark_eV": -1.5}}, "shares_within_0.3_eV_of_the_valence_band_top_percent": {"Cl 3p": 99, "the rest": 1}, "shares_within_0.3_eV_of_the_conduction_band_bottom_percent": {"Cl 3p": 43, "Ge 4s": 36, "F 2p": 4, "Ge 4p": 1, "the rest": 15}, "shares_of_the_highest_filled_state_percent": {"Cl 3p": 100}, "shares_of_the_lowest_empty_state_percent": {"Cl 3p": 41, "Ge 4s": 36, "F 2p": 4, "Ge 4p": 1, "the rest": 18}}, "ground_state": {"method": "r²SCAN+rVV10", "program": "our DFT code", "energy_above_hull_meV_per_atom": 17, "magnetic_order": "none"}, "notes_on_the_results": {"notes": ["The highest energy at which Cs 5p holds most of the states is −5.62 eV, and the next band begins 1.25 eV above that."]}, "run_times": {"this_property": ["Our DFT code, r²SCAN+rVV10 single point with density of states (9 atoms, 5×5×5 k-mesh, 11×11×11 k-mesh for the density of states): 32 s on 16 vCPUs (Intel Xeon)."]}}